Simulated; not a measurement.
{"formula": "Cu2CdSiTe2S2", "space_group": "C2", "property": "Seebeck coefficient against doping and temperature", "of": {"carriers": "electrons"}, "method": {"name": "Boltzmann equation at a constant relaxation time, on HSE06's bands with spin–orbit coupling, as our own script fitted them to its levels and r²SCAN's", "program": "The DFT code and BoltzTraP2 26.3.1", "known_error": "In our tests on 16 doped crystals with gaps under 1 eV in r²SCAN, it missed 66 measured coefficients by 20 μV/K in the median, and nine in ten by under 70."}, "notes": ["BoltzTraP2 interpolated the bands from 339 k-points that symmetry leaves distinct, and misses further points near the edges by about 1 meV.", "Each mass is that of one parabolic band with as many electrons and the same conductivity or Seebeck coefficient.", "The values without an axis are for grains of all orientations side by side. In so low a symmetry the axes are the conductivity's principal ones, which are found anew at each doping and temperature.", "While one sign of carrier conducts, the coefficient depends on how the relaxation time changes with energy, and not on its length. The second set of values has scattering in proportion to the density of states, which in doped crystals missed measurements by more, nearly always falling short, and sometimes had the wrong sign.", "Doping only moves the Fermi level in the static crystal's bands, which is crude at 10²¹ per cm³. Phonon drag and polarons are left out, and whether the crystal can be so doped or so heated isn't calculated.", "The remaining notes are on the crystal's structure and ground state.", "r²SCAN puts Cu's and Ag's filled d levels too high, so such a compound's gap is typically 0.6 to 1.1 eV too narrow, and can close."], "caution": "Some of these results are doubtful; see the notes after them.", "structure": {"cell": {"a": 12.281, "b": 5.805, "c": 5.792, "beta": 115.89}, "sites": [["Cu", "4c", 0.25, 0, 0.3014], ["Cd", "2a", 0, 0.4802, 0], ["Si", "2b", 0, 0.0436, 0.5], ["Te", "4c", 0.1387, 0.7884, 0.8628], ["S", "4c", 0.126, 0.2372, 0.4034]], "relaxed_in": "r²SCAN", "starting_structure": "a calculated one from the Open Quantum Materials Database"}, "values": {"net_doping_per_cm3": [1e+18, 1e+19, 1e+20, 1e+21], "seebeck_coefficient_microvolt_per_K": {"300 K": [-270, -104, -58, null], "600 K": [-370, -190, -107, null], "900 K": [-458, -273, -153, null]}, "seebeck_coefficient_with_scattering_by_density_of_states_microvolt_per_K": {"300 K": [-219, -65, 21, null], "600 K": [-302, -119, 6, null], "900 K": [-358, -168, -22, null]}, "seebeck_coefficient_by_axis_microvolt_per_K": {"best conducting": {"300 K": [-271, -105, -59, null], "600 K": [-372, -192, -108, null], "900 K": [-461, -276, -156, null]}, "second": {"300 K": [-269, -104, -61, null], "600 K": [-371, -192, -111, null], "900 K": [-463, -278, -159, null]}, "third": {"300 K": [-270, -103, -53, null], "600 K": [-367, -186, -98, null], "900 K": [-449, -263, -140, null]}}, "conductivity_over_relaxation_time_1e18_per_ohm_m_s": {"300 K": [0.15, 1.4, 10, null], "600 K": [0.14, 1.3, 9.7, null], "900 K": [0.12, 1.1, 9.1, null]}, "conductivity_over_relaxation_time_by_axis_1e18_per_ohm_m_s": {"best conducting": {"300 K": [0.17, 1.6, 11, null], "600 K": [0.15, 1.4, 11, null], "900 K": [0.13, 1.3, 10, null]}, "second": {"300 K": [0.16, 1.5, 11, null], "600 K": [0.14, 1.4, 10, null], "900 K": [0.12, 1.2, 9.8, null]}, "third": {"300 K": [0.14, 1.3, 8.2, null], "600 K": [0.12, 1.1, 7.8, null], "900 K": [0.1, 0.96, 7.2, null]}}, "undoped_seebeck_coefficient_microvolt_per_K": {"900 K": -474}, "undoped_seebeck_coefficient_with_scattering_by_density_of_states_microvolt_per_K": {"900 K": -830}, "undoped_seebeck_coefficient_by_axis_microvolt_per_K": {"best conducting": {"900 K": -470}, "second": {"900 K": -348}, "third": {"900 K": -657}}, "undoped_conductivity_over_relaxation_time_1e18_per_ohm_m_s": {"900 K": 0.00026}, "undoped_conductivity_over_relaxation_time_by_axis_1e18_per_ohm_m_s": {"best conducting": {"900 K": 0.00029}, "second": {"900 K": 0.00029}, "third": {"900 K": 0.00021}}, "undoped_carriers_of_each_sign_per_cm3": {"900 K": 1700000000000000.0}, "fermi_level_above_the_conduction_band_bottom_eV": {"300 K": [-0.01, 0.09, 0.31, null], "600 K": [-0.09, 0.06, 0.29, null], "900 K": [-0.2, 0.0, 0.25, null]}, "conductivity_mass_in_electron_masses": {"300 K": [0.18, 0.2, 0.28, null], "600 K": [0.2, 0.21, 0.29, null], "900 K": [0.24, 0.25, 0.31, null]}, "seebeck_mass_in_electron_masses": {"300 K": [0.17, 0.18, 0.42, null], "600 K": [0.19, 0.2, 0.42, null], "900 K": [0.25, 0.27, 0.45, null]}, "highest_power_factor_over_relaxation_time_1e10_W_per_m_K2_s": {"300 K": 4.3, "600 K": 15, "900 K": 30}, "doping_at_that_power_factor_per_cm3": {"300 K": 2e+20, "600 K": 3e+20, "900 K": 5e+20}, "seebeck_coefficient_at_that_power_factor_microvolt_per_K": {"300 K": -48, "600 K": -77, "900 K": -93}, "with_a_coefficient_of_at_least_100_microvolt_per_K": {"highest_power_factor_over_relaxation_time_1e10_W_per_m_K2_s": {"300 K": 1.6, "600 K": 13, "900 K": 30}, "doping_at_that_power_factor_per_cm3": {"300 K": 6e+18, "600 K": 1e+20, "900 K": 4e+20}, "seebeck_coefficient_at_that_power_factor_microvolt_per_K": {"300 K": -137, "600 K": -101, "900 K": -101}}, "gap_of_these_bands_eV": 1.55}, "ground_state": {"method": "r²SCAN", "program": "dft", "energy_above_hull_meV_per_atom": 58, "magnetic_order": "none"}, "notes_on_the_results": {"notes": ["The bands are r²SCAN's, corrected by a fit to HSE06's own levels at 40 k-points. Near the edges the fit misses a point that is left out of it by about 6 meV, on average.", "The bands have a gap of 1.55 eV, against a gap of 0.94 eV in r²SCAN with spin–orbit coupling.", "Within 0.3 eV of their bottom, the conduction bands have minima at Γ (one valley) and at the zone-boundary point k = (0.5, 0.5, −0.5) (2 valleys, 0.28 eV higher). Here k is in the reciprocal axes of the conventional cell. Valleys with a barrier of under 15 meV between them count as one.", "The undoped values hang on the gap, and the coefficient above all on the assumption that electrons and holes have the same relaxation time. At 900 K they hold only for a perfect crystal, since a real one's defects can outnumber so few carriers. At 900 K the coefficient can be tens of μV/K off, since the sums count no state over 18 kT from the Fermi level. At 300 and 600 K the gap is too wide for the sums to give them.", "A null Seebeck coefficient at one doping is where the Fermi level would lie over 0.5 eV beyond the gap, which wasn't calculated.", "The highest power factor is sought among the dopings of 10¹⁷ to 10²¹ per cm³ that give the coefficient the carriers' own sign, and leave the Fermi level within 0.5 eV of the gap. At 900 K it is still rising at one of those limits. At 300, 600 and 900 K its coefficient is under 100 μV/K in size, so the carriers' own conduction of heat would leave a poor thermoelectric."]}, "run_times": {"this_property": ["r²SCAN+SOC single point with band energies, 7 runs (8 atoms, 120 k-points): from 16 s (bands at 5 k-points) to 48 s (bands at 137 k-points) on 16 vCPUs (AMD EPYC), summing to 3.0 min.", "Gaussian-process model of a hybrid's correction to the bands, 3 runs: 1 to 2 s each on 4 vCPUs (Intel Xeon), summing to 5 s.", "HSE06+SOC single point with band energies, 2 runs (8 atoms, 24 k-points, light settings): 89 s (bands at 13 k-points) and 2.0 min (bands at 18 k-points) on 16 vCPUs (AMD EPYC).", "BoltzTraP2, band interpolation and Boltzmann transport (8 atoms, 10 bands, 339 irreducible k-points): 21 s on 4 vCPUs (Intel Xeon).", "BoltzTraP2, band interpolation and search for valleys (8 atoms, 10 bands, 339 irreducible k-points): 18 s on 4 vCPUs (Intel Xeon).", "Together these used 1.8 vCPU-hours."]}}